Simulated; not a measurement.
{"formula": "NbIrP", "space_group": "Pnma", "property": "Mössbauer parameters", "of": {"nucleus": "193Ir"}, "method": {"name": "r²SCAN", "program": "dft", "known_error": "These runs use the DFT code's usual PAW data, as the ground state did."}, "notes": ["The hyperfine field rests on the calculated magnetic order, leaves out its orbital and dipolar parts, which can be as large, and isn't given as a value. It has hardly been tested at this nucleus, and may be several times off.", "Spin–orbit coupling is left out, which can move the gradients at and beside Ir. In our tests it moved some heavy elements' by next to nothing, and Bi's in Bi₂Se₃ by over half.", "The gradients are those of the magnetic state, whose order, uneven filling of the orbitals or slight distortion can give a site a gradient or an asymmetry that the structure's symmetry forbids.", "A range runs over a site's atoms, which the magnetic state makes differ."], "caution": "The crystal's structure or ground state is in some doubt; see the notes after the results.", "structure": {"cell": {"a": 6.208, "b": 3.901, "c": 7.146}, "sites": [["Nb", "4c", 0.0309, 0.25, 0.1685], ["Ir", "4c", 0.1388, 0.25, 0.5709], ["P", "4c", 0.2568, 0.25, 0.8805]], "relaxed_in": "r²SCAN", "starting_structure": "a calculated one from the Alexandria database"}, "values": {"sites": {"Ir": {"isomer_shift_mm_per_s": {"from": -0.56, "to": -0.53}, "quadrupole_splitting_mm_per_s": {"from": 0.6, "to": 0.7}, "Vzz_1e21_V_per_m2": {"from": 3.79, "to": 4.27}, "asymmetry": {"from": 0.41, "to": 0.6}, "Vzz_axis": "along b", "contact_hyperfine_field_T": null}}}, "ground_state": {"method": "r²SCAN", "program": "dft", "energy_above_hull_meV_per_atom": 71, "magnetic_order": "antiferromagnetic"}, "notes_on_the_results": {"notes": ["The parameters are for atoms at rest. Velocities are for the γ ray of 73 keV. The splitting has the sign of eQVzz, for the ground level's tabulated quadrupole moment Q of +751 mb (Stone, IAEA, INDC(NDS)-0833, 2021).", "At Ir the calculation gives a contact hyperfine field of size 1.6 to 12.6 T.", "By Löwdin's projections in the DFT code, Ir's d orbitals hold 8.06 electrons, and dxy + dx²−y² − (dxz + dyz)/2 − dz² is −0.03, with z along the axis of Vzz. These counts move charge from anions to cations, so they compare only between sites with like neighbours, and to about 0.03 electron. A positive imbalance makes Vzz more positive, but uneven p orbitals, which aren't counted, often outweigh it.", "The isomer shift is against Ir metal, from the density at the nucleus by a straight line that is fitted to the measured shifts of 7 sites. So few sites make the known error itself unsure, and five of them are complex ions, which we calculated in salts of our own choice.", "The remaining notes are on the crystal's structure and ground state.", "DFT often gives a metal weak moments that the real one lacks, so this one's may not be real.", "In its magnetic order, a distortion shifts atoms by up to 0.01 Å, which is averaged out in the structure that is given."]}, "run_times": {"this_property": ["r²SCAN single point with electric field gradients (24 atoms, 550 k-points, spin-polarised): 3.8 min on 16 vCPUs (Intel Xeon).", "r²SCAN single point with electric field gradients on a coarser k-mesh as a check (24 atoms, 264 k-points, spin-polarised): 50 s on 16 vCPUs (Intel Xeon).", "r²SCAN single point (24 atoms, 264 k-points, spin-polarised): 2.9 min on 16 vCPUs (Intel Xeon).", "Together these used 2.0 vCPU-hours."]}}